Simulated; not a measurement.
{"formula": "Ag2Ga2Bi", "space_group": "P4/mbm", "property": "Bader charges", "method": {"name": "r²SCAN, with Bader's analysis of the density", "program": "our DFT code", "known_error": "In our tests on over 100 crystals, our DFT code's and VASP's mean charges of an element differed by 0.01 e in the median, and by about 0.3 e at most, in perchlorates, where our DFT code's match a calculation with all the electrons."}, "notes": ["A Bader charge is not an oxidation state: in a salt it's usually smaller, and in an alloy it also counts how the atoms share the space.", "Our own script averages the atoms' charges, and gives any maximum of the density on a bond between two like atoms of a non-metal or metalloid to those atoms.", "Electrons between the atoms, as in an electride, count as an atom's unless the density has a maximum there.", "The values leave out spin–orbit coupling."], "structure": {"cell": {"a": 7.994, "c": 3.222}, "sites": [["Ag", "4g", 0.1282, 0.6282, 0], ["Ga", "4h", 0.3319, 0.8319, 0.5], ["Bi", "2a", 0, 0, 0]], "relaxed_in": "r²SCAN", "starting_structure": "a calculated one from the Alexandria database"}, "values": {"mean_charges_e": {"Ag": -0.22, "Ga": 0.18, "Bi": 0.07}, "mean_basin_volumes_Å3": {"Ag": 19.7, "Ga": 18.0, "Bi": 27.4}}, "ground_state": {"method": "r²SCAN", "program": "our DFT code", "energy_above_hull_meV_per_atom": 187, "magnetic_order": "none"}, "run_times": {"this_property": ["Our DFT code, r²SCAN single point with Bader charges (10 atoms, 396 k-points): 45 s on 4 vCPUs (Intel Xeon)."]}}